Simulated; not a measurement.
{"formula": "Tl2UCl5F", "space_group": "Cm", "property": "band gap", "method": {"name": "HSE06, without phonons or spin–orbit coupling", "program": "dft", "known_error": "We have no test on such magnets, and in our tests on four magnetic dioxides of actinides HSE06 missed the measured gap by 0.3 eV on average."}, "notes": ["The least direct gap is taken within one spin.", "Spin–orbit coupling, which is left out, splits a partly filled f shell, and may change this gap markedly.", "Coordinates of k are in the reciprocal axes of the conventional cell.", "The remaining notes are on the crystal's structure and ground state.", "The ground state's moments on uranium are the spins alone, without the orbital moments that spin–orbit coupling brings. The real moments on uranium, and their order, may be quite different, or they may vanish.", "r²SCAN puts the filled 5f levels of uranium too high and the empty ones too low, so the real gap may be much wider than r²SCAN's, as it was by 1.5 to 2 eV in our tests of three dioxides.", "r²SCAN+rVV10 can choose the wrong magnetic order, or give one to a crystal that really has none."], "caution": "The crystal's structure or ground state is in some doubt; see the notes after the results.", "structure": {"cell": {"a": 11.915, "b": 7.25, "c": 7.444, "beta": 128.38}, "sites": [["Tl", "2a", 0, 0, 0], ["Tl", "2a", 0.492, 0, 0.4707], ["U", "2a", 0.2423, 0, 0.7157], ["Cl", "2a", 0.5126, 0, 0.0585], ["Cl", "4b", 0.2117, 0.2528, 0.9391], ["Cl", "4b", 0.2951, 0.2546, 0.5201], ["F", "2a", 0.0297, 0, 0.4236]], "relaxed_in": "r²SCAN+rVV10", "starting_structure": "a calculated one from the Alexandria database"}, "values": {"band_gap_eV": 3.37, "gap_type": "indirect", "valence_top_at": "zone-boundary point k = (0, 0, 0.5)", "conduction_bottom_at": "zone-boundary point k = (1, 0, 0)", "least_direct_gap_eV": 3.4, "least_direct_gap_at": "zone-boundary point k = (0, 0, 0.5)", "band_gap_with_spin_orbit_eV": null}, "ground_state": {"method": "r²SCAN+rVV10", "program": "dft", "energy_above_hull_meV_per_atom": 39, "band_gap_eV": 1.23, "band_gap_with_spin_orbit_eV": 0.96, "magnetic_order": "ferromagnetic", "kind_of_order_is_decided_in_this_method": false}, "notes_on_the_results": {"notes": ["Both edges belong to the majority spin.", "HSE06 with spin–orbit coupling isn't set up here for magnets. The change that the coupling makes in r²SCAN+rVV10 would leave a gap of 3.10 eV, but what it does to this partly filled shell there needn't hold in HSE06.", "The remaining notes are on the crystal's structure and ground state.", "The crystal's relaxation began in space group I4mm with 9 atoms in the primitive cell, and didn't keep that symmetry.", "A partly filled 5f shell has several states in r²SCAN, and a calculation can end in one that is up to 0.1 eV per atom above the lowest, with another gap and another ranking of the magnetic orders. An order of the 5f electrons can distort a crystal far more here than it really does: in our tests it strained a cubic one by 3.5%. In our tests against measurement, r²SCAN bound uranium's fluorides and chlorides too strongly, by 0.06 to 0.24 eV per atom, and most at its highest valences.", "The magnetic order is undecided, since the lowest states are too close to rank with confidence."]}, "run_times": {"this_property": ["HSE06 single point with band energies, 2 runs (9 atoms, 3×3×3 k-mesh, bands at 6 k-points, spin-polarised): 3.7 to 5.3 min each on 16 vCPUs (Intel Xeon).", "PBEsol+U single point, 2 runs (9 atoms, 16 k-points, spin-polarised): 15 s to 2.2 min each on 4 vCPUs (Intel Xeon).", "PBEsol+U search for the lowest filling of the orbitals (9 atoms, 16 k-points, spin-polarised, light settings): 3.3 min on 4 vCPUs (Intel Xeon).", "Together these used 2.8 vCPU-hours."]}}